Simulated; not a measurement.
{"formula": "BiSe2", "space_group": "C2/m", "property": "point defect", "of": {"defect": "F on Se's site", "site": ["Se", "4i", 0.3126, 0, 0.3795]}, "method": {"name": "r²SCAN+rVV10 supercell at one k-point, searched from several starting structures in PBEsol, corrected for its size, and set against HSE06's band edges", "program": "VASP 6.6.1, with our DFT code for the band edges and the permittivity, and pydefect 0.10.1 for the correction"}, "notes": ["F₂ is taken as no richer than at 1000 K and 1 bar, and all else is at 0 K.", "Only the nearest neighbours are listed, so longer bonds may be left out.", "The remaining notes are on the crystal's structure and ground state.", "A crystal with this formula and space group has been made, but this one began from another, predicted structure, and needn't have the same arrangement of atoms.", "The ground state's two gaps alone don't show whether spin–orbit coupling has inverted the bands.", "Without spin–orbit coupling, the gap in r²SCAN+rVV10 of a compound of Pb, Bi or Po can be far wider than the real one, as it is in PbTe and Bi₂Te₃.", "With spin–orbit coupling a gap in r²SCAN+rVV10 is usually too narrow, unless the bands are inverted, so it needn't be nearer the real one than the gap without."], "caution": "Some of these results are doubtful; see the notes after them.", "values": {"host_band_gap_eV": 0.79, "stable_charges": [1, 0], "transition_levels": [{"charges": "+1/0", "above_valence_band_eV": 0.79, "below_conduction_band_eV": 0.0, "kind": "shallow donor"}], "formation_energy_with_fermi_level_at_valence_band_top_eV": {"+1": 0.18, "0": 0.97, "-1": 2.0}, "formation_energy_with_fermi_level_in_mid_gap_eV": 0.58, "growth_for_these_energies": {"favours_the_defect": "most", "chemical_potentials_from_elements_at_0_K_eV": {"F": -3.2, "Se": 0.0}, "in_equilibrium_with": ["the phases into which the crystal would decompose, in its place", "elemental Se", "solid Bi₂Se₃ from the Materials Project", "solid BiF₃ from the Materials Project"]}}, "structure": {"cell": {"a": 10.944, "b": 4.174, "c": 9.276, "beta": 127.7}, "sites": [["Bi", "4i", 0.0419, 0, 0.3251], ["Se", "4i", 0.3126, 0, 0.3795], ["Se", "4i", 0.4181, 0, 0.0426]], "relaxed_in": "r²SCAN+rVV10", "starting_structure": "a calculated one from the Alexandria database"}, "ground_state": {"method": "r²SCAN+rVV10", "program": "our DFT code", "energy_above_hull_meV_per_atom": 41, "magnetic_order": "none"}, "notes_on_the_results": {"notes": ["Charges from +1 to −1 were calculated, in a supercell of 48 atoms whose images lie 10.9 Å apart. There, at one mean-value k-point, away from Γ, VASP relaxed twelve defect structures with PBEsol, and then, with r²SCAN+rVV10, the best at each charge that the defect held. A relaxation stops, often at its first step in the second functional, once it is predicted to gain under 4 meV more in the first or 8 meV in the second, and that gain is counted. One that runs out of steps may have up to 50 meV left. The size correction (after Kumagai and Oba) uses a static permittivity of 16 to 101 by axis, from our DFT code's perturbation theory with r²SCAN. That functional gives this crystal a direct gap of only 0.54 eV, so the permittivity is a rough one, from a coarse k-mesh that avoids the points of high symmetry. Of two sites it is on the one that is lowest at a charge of +1, by 0.82 eV in PBEsol. Its other charges were started only there, and on another site its levels may differ.", "Aligned by the mean electrostatic potential, HSE06's valence-band top lies 0.18 eV below r²SCAN+rVV10's, and its conduction-band bottom 0.11 eV above r²SCAN+rVV10's, whose gap is 0.50 eV with the supercell's settings. These values leave out spin–orbit coupling, which narrows the ground state's gap by 0.36 eV. Unless it is said below, a deep level stays put while those edges move, so its depth changes by that edge's shift.", "The level (+1/0) is shallow: no deeper state of its electron was found by a search that began in PBEsol, and a hydrogen-like model with a calculated band mass of 0.18 free-electron masses binds it by under 0.01 eV. No negative state was found to be stable in the gap (though the crossing (+1/−1) lies only 0.12 eV inside the conduction band).", "At a charge of +1, it has 3 Bi at 2.18 to 2.88 Å and 1 Se at 3.45 Å, where Se had 3 Bi at 2.68 to 3.01 Å and 1 Se at 3.26 Å, and lies 0.7 Å off the site.", "At a charge of −1 it or the atoms near it can rearrange, but the best such structure that was found misses being stable by 0.24 eV where it comes nearest: it has 3 Bi at 2.22 to 3.19 Å, where Se had 3 Bi at 2.68 to 3.01 Å and 1 Se at 3.26 Å (of which 1 Se is now 3.50 Å away), and lies 0.7 Å off the site.", "These energies put the crystal 41 meV per atom above its competing phases of other formulas, so it is taken as level with them, which narrows the chemical potentials' range or fixes them.", "The remaining notes are on the crystal's structure and ground state.", "Another structure of this formula, one from the Materials Project in space group C2/m too but with its atoms arranged differently, lies 26 meV per atom below the crystal."], "on_the_method": {"known_error": "Twenty donors' levels were 0.15 eV from measured ones on average, but the seven deeper than 0.1 eV were 0.4 off and the worst 1.4; formation energies were 0.5 eV off for Schottky and Frenkel pairs, nearly all in halides, and a like calculation of neutral oxygen vacancies was 0.8 eV off."}}, "run_times": {"this_property": ["Our DFT code, r²SCAN single point, 2 runs (6 atoms): 7 s (72 k-points) and 15 s (240 k-points) on 4 vCPUs (AMD EPYC).", "Our DFT code, r²SCAN single point with band energies (6 atoms, 160 k-points, bands at 226 k-points): 12 s on 16 vCPUs (AMD EPYC).", "Our DFT code, r²SCAN single point with band energies, 2 runs (6 atoms, 160 k-points): 14 s (bands at 60 k-points) and 18 s (bands at 101 k-points) on 4 vCPUs (AMD EPYC).", "Our DFT code, HSE06 single point with band energies (6 atoms, 108 k-points, bands at 9 k-points): 2.4 min on 16 vCPUs (Intel Xeon).", "Our DFT code, r²SCAN single point with band energies (6 atoms, 135 k-points, bands at 4 k-points): 14 s on 4 vCPUs (Intel Xeon).", "Our DFT code, r²SCAN DFPT permittivity and Born charges with their ground state (6 atoms, 60 k-points): 2.0 min on 16 vCPUs (Intel Xeon).", "Our DFT code, r²SCAN DFPT Γ-point phonons with their ground state (6 atoms, 60 k-points): 3.4 min on 16 vCPUs (Intel Xeon).", "pydefect, finite-size charge corrections, 14 runs: 2 to 5 s each on 4 vCPUs (Intel Xeon), summing to 42 s.", "Its runs, timed or not, include those on the perfect crystal, and any on an element, but not those behind its hull of competing phases."]}}